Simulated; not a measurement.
{"formula": "LiZn(CO3)(OH)", "space_group": "Pmn2_1", "property": "point defect", "of": {"defect": "Cl on O's site", "site": ["O", "2a", 0, 0.5258, 0.9436]}, "method": {"name": "HSE06 supercell at one k-point, with the atoms held where r²SCAN left them after a search in PBEsol, and corrected for its size", "program": "VASP 6.6.1, with our DFT code for the band gap and the permittivities, and pydefect 0.10.1 for the correction"}, "notes": ["Only the nearest neighbours are listed, so longer bonds may be left out.", "The remaining notes are on the crystal's structure and ground state.", "The gap in r²SCAN is typically 20 to 30% too narrow, by our tests."], "caution": "Some of these results are doubtful; see the notes after them.", "structure": {"cell": {"a": 3.305, "b": 5.292, "c": 9.531}, "sites": [["Li", "2a", 0, 0.1668, 0], ["Zn", "2a", 0, 0.4295, 0.338], ["H", "2a", 0, 0.6283, 0.029], ["C", "2a", 0, 0.9413, 0.2715], ["O", "2a", 0, 0.1485, 0.1996], ["O", "2a", 0, 0.5258, 0.9436], ["O", "2a", 0, 0.728, 0.2079], ["O", "2a", 0, 0.9549, 0.4061]], "relaxed_in": "r²SCAN", "starting_structure": "a calculated one from the Open Quantum Materials Database"}, "values": {"host_band_gap_eV": 5.92, "stable_charges": [1, -1], "transition_levels": [{"charges": "+1/-1", "above_valence_band_eV": 4.47, "below_conduction_band_eV": 1.46}]}, "ground_state": {"method": "r²SCAN", "program": "our DFT code", "energy_above_hull_meV_per_atom": 0, "magnetic_order": "none"}, "notes_on_the_results": {"notes": ["Charges from +1 to −1 were calculated, in a supercell of 96 atoms whose images lie 10.6 Å apart. There, at one mean-value k-point, away from Γ, VASP relaxed 13 defect structures with PBEsol, and then, with r²SCAN, the best at each charge that the defect held. A relaxation stops, often at its first step in the second functional, once it is predicted to gain under 4 meV more in the first or 8 meV in the second, and that gain is counted. One that runs out of steps may have up to 50 meV left. The size correction (after Kumagai and Oba) uses a static permittivity of 4.6 to 7.7 by axis. Of three sites it is on the one that is lowest at a charge of +1, by 1.05 and 1.41 eV in PBEsol. Its other charges were started only there, and on another site its levels may differ. Of the four sites that O has, only three were calculated.", "VASP then ran HSE06 on four of the defect's structures and on the perfect cell, with the atoms held. Those are the states that were stable in r²SCAN or might become so, and the hybrid hasn't tested any other charge. The valence-band top is the perfect cell's highest level, moved by r²SCAN's step from its k-point to the true top, and the gap of 5.9 eV is HSE06's by our DFT code.", "As the Fermi level rises through the gap, the defect's charge goes from +1 to −1. (+1/−1) lies 4.47 eV above the valence-band top and 1.46 eV below the conduction-band bottom. It takes more than one electron at once (negative U), and there the charge 0 lies 1.06 eV higher.", "Counting from the valence-band top, the study from r²SCAN's energies, in the same gap, has (+1/−1) at 4.30 eV.", "At a charge of +1, it has 1 H at 1.91 Å, 2 Zn at 2.32 Å and 1 Li at 2.41 Å, where O had 1 H at 0.98 Å, 2 Zn at 1.95 Å and 1 Li at 1.97 Å, and one H atom has moved 1.1 Å away from the defect's site. At a charge of −1, it has 2 Zn at 2.24 to 2.27 Å and 1 Li at 2.35 Å, where O had 1 H at 0.98 Å, 2 Zn at 1.95 Å and 1 Li at 1.97 Å (of which 1 H is now 3.19 Å away), and one H atom has moved 2.5 Å away from the defect's site.", "HSE06 often makes so wide a gap too narrow, by a few tenths of an eV or, in the widest, by over 2 eV, so levels may lie further from one edge or both than is given, and one just inside the true gap may be missed."], "on_the_method": {"known_error": "Twenty donors' levels were 0.13 eV from measured ones on average, but the eight deeper than 0.1 eV were 0.3 off and the worst 1.2."}}, "run_times": {"this_property": ["Our DFT code, r²SCAN single point (16 atoms, 60 k-points): 9 s on 4 vCPUs (Intel Xeon).", "Our DFT code, HSE06 single point with band energies (16 atoms, 30 k-points, bands at 3 k-points): 36 s on 16 vCPUs (AMD EPYC).", "Our DFT code, r²SCAN single point with band energies (16 atoms, 150 k-points, bands at 4 k-points): 14 s on 4 vCPUs (Intel Xeon).", "Our DFT code, r²SCAN DFPT Γ-point phonons, permittivity and Born charges with their ground state (16 atoms, 60 k-points, further k-points of its own for the field's response): 35 s on 16 vCPUs (AMD EPYC).", "pydefect, finite-size charge corrections, 17 runs: 2 to 3 s each on 4 vCPUs, summing to 40 s.", "Its runs, timed or not, include those on the perfect crystal, and the semilocal search for the defect's structures."]}}